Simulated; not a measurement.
{"formula": "RbTlGa2I4", "space_group": "P2/m", "property": "effective masses", "method": {"name": "r²SCAN+rVV10 without spin–orbit coupling or phonons, as the bare bands' conductivity masses, averaged over each edge's carriers at 300 K", "program": "The DFT code and BoltzTraP2 26.3.1", "known_error": "Without spin–orbit coupling, masses in compounds of Tl, Pb, Bi, Po or At can be far off, and in our tests on two lead chalcogenides were about four times the measured ones or more."}, "notes": ["A carrier's mass is the harmonic mean over directions.", "The distance to the next band is the least at one k-point, among the states within 0.1 eV of the edge.", "Spin–orbit coupling on its heavy atoms can change the masses markedly.", "Coordinates of k are in the reciprocal axes of the conventional cell.", "The remaining notes are on the crystal's structure and ground state.", "Without spin–orbit coupling, the gap in r²SCAN+rVV10 of a halide of Tl or Pb is typically about 10% too narrow.", "With spin–orbit coupling a gap in r²SCAN+rVV10 is usually too narrow, so it needn't be nearer the real one than the gap without."], "values": {"electron_mass_mₑ": 0.33, "electron_masses_by_direction_mₑ": {"along [101]": 0.23, "along b": 0.29, "along [10−1]": 0.87}, "electron_density_of_states_mass_mₑ": 0.39, "effective_density_of_conduction_states_at_300_K_per_cm3": 6.1e+18, "conduction_bottom_at": "zone-boundary point k = (0.5, 0.5, −0.5)", "distance_to_the_next_conduction_band_eV": 0.18, "hole_mass_mₑ": 0.4, "hole_masses_by_direction_mₑ": {"along b": 0.37, "at 5° from c": 0.39, "at 5° from the normal to the bc plane": 0.44}, "hole_density_of_states_mass_mₑ": 0.47, "effective_density_of_valence_states_at_300_K_per_cm3": 8.2e+18, "valence_top_at": "Γ", "distance_to_the_next_valence_band_eV": 0.65}, "structure": {"cell": {"a": 8.306, "b": 4.793, "c": 8.451, "beta": 109.08}, "sites": [["Rb", "1a", 0, 0, 0], ["Tl", "1e", 0.5, 0.5, 0], ["Ga", "1f", 0, 0.5, 0.5], ["Ga", "1g", 0.5, 0, 0.5], ["I", "2m", 0.2468, 0, 0.7277], ["I", "2n", 0.2629, 0.5, 0.2762]], "relaxed_in": "r²SCAN+rVV10", "starting_structure": "a calculated one from the Alexandria database"}, "ground_state": {"method": "r²SCAN+rVV10", "program": "dft", "energy_above_hull_meV_per_atom": 126, "magnetic_order": "none"}, "run_times": {"this_property": ["r²SCAN+rVV10 single point with band energies, 6 runs (8 atoms, 32 k-points): from 3 s (bands at 52 k-points) to 22 s (bands at 263 k-points) on 16 vCPUs, summing to 84 s.", "BoltzTraP2, band interpolation and Boltzmann transport (8 atoms, 4 bands, 816 irreducible k-points): 26 s on 4 vCPUs (AMD EPYC).", "Together these used 24 vCPU-minutes."]}}